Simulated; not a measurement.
{"material": "I-4 Ti₃Ge(110) on Imm2 Cu₂SnTe₃(010)", "family": "joints between two conductors", "design": {"substrate": "Cu2SnTe3", "film": "Ti3Ge", "fit": 1}, "method": "One abrupt interface between two stoichiometric slabs in vacuum, at 0 K, with the film strained to the substrate. Indices are on the axes of each space group's standard setting. Each crystal was relaxed beforehand in r²SCAN+rVV10 in VASP. The learned potential PET-MAD ranked its faces and endings, and with D3 chose the arrangement, and but for magnetic metals and some other magnets set the film's thinning and inner displacements and each slab's far face, which DFT holds as they are. r²SCAN+rVV10 in our DFT code (PAW, 480 eV, dipole correction) relaxed up to 6 Å on each side of the interface, and the same atoms of each slab alone, for up to three pairs of endings. The values are those of the pair with the highest work of separation less the cost of its two cuts, which is the potential's less what the bare slabs gain in DFT.", "check_against_measurements": {"summary": "The works were compared with published values for 30 pairs. The 6 pairs of solid elements, whose values rest on estimated surface energies, were 0.27 J/m² off (root mean square), but the 24 of a metal on a carbide, nitride or boride, mostly measured as liquid drops and then raised by 28% (the median by which the solid metals' calculated surface energies exceed their liquids' measured surface tensions), were 1.3 J/m² too high on average, and their differences hardly beat predicting none (1.15 against 1.26 J/m²). The work functions of 41 faces, nearly all of elements, were 0.31 eV off, and 0.11 eV too low on average. Works between other compounds, and the distance, are unchecked. About a fifth of the library was added after this comparison: most of its magnets, ordered alloys and semimetals, every crystal of over 24 atoms, and those with Pr, Nd or a noble gas.", "properties": {"work of separation": {"bar": "missed, with an error in a change of 1.18 J/m², against a bar of 0.45 and 1.44 for predicting no change", "least_change_taken_as_resolved": "1.45 J/m²"}, "contact potential": {"bar": "missed, with an error in a change of 0.41 eV, against a bar of 0.30 and 0.82 for predicting no change", "least_change_taken_as_resolved": "0.45 eV"}}}, "warnings": ["Nothing tests how far the two crystals would react in time, or whether this interface could be grown. Other faces, endings or oxygen contents can give very different values."], "caution": "Some of these results are doubtful; see the notes after them.", "substrate": {"formula": "Cu2SnTe3", "space_group": "Imm2", "lattice_lengths_A": [4.349, 12.919, 6.039], "face": "(010)", "cells_in_the_ending": 1, "outer_planes_before_relaxing": "CuTe, SnTe at 2.3 Å", "on_the_relaxed_bare_face": "each element's outermost atom lies at a depth of 0.0 Å for Te, 0.7 Å for Cu and 2.4 Å for Sn", "bare_work_function_eV": 4.55}, "film": {"formula": "Ti3Ge", "space_group": "I-4", "lattice_lengths_A": [10.184, 10.184, 5.129], "face": "(110)", "cells_in_the_ending": 1, "outer_planes_before_relaxing": "Ti₂, TiGe at 0.5 Å, Ge at 1.1 Å, Ti at 1.5 Å", "on_the_relaxed_bare_face": "each element's outermost atom lies at a depth of 0.0 Å for Ti and 0.2 Å for Ge", "note": "The lattice lengths are the unstrained crystal's, and the bare levels the strained film's.", "bare_work_function_eV": 3.6}, "fit": "3 cells of Ti₃Ge(110) on 4 of Cu₂SnTe₃(010), with [1-11] along [10-1], in 105.1 Å² and 144 atoms; the film is strained by −1.6% and −3.7% in the plane and +1.7% along its normal", "values": {"work_of_separation_J_per_m2": 2.22, "shortest_distance_across_A": 2.39, "contact_potential_eV": -0.96}, "standard_errors": {}, "definitions": {"work_of_separation_J_per_m2": "The energy to part the interface into two relaxed slabs, with the film still strained.", "shortest_distance_across_A": "The shortest distance between an atom of the substrate and one of the film.", "contact_potential_eV": "The film's work function less the substrate's, on the bare faces that join."}, "search": ["the learned potential PET-MAD, with D3's dispersion, relaxed 32 placings, and has a work of separation of 2.40 J/m² for this one", "Cu₂SnTe₃ ends, before relaxing and in one cell of its face, in CuTe, SnTe at 2.3 Å", "Ti₃Ge ends, before relaxing and in one cell of its face, in Ti₂, TiGe at 0.5 Å, Ge at 1.1 Å, Ti at 1.5 Å"], "other_endings": [], "bonding": "shortest distance across 2.39 Å (Ge–Cu, the film's atom first); contacts within 1.17 times their covalent radii and 0.7 Å of both atoms' shortest: Ge–Cu 3.8 per nm² at 2.39–2.51 Å, Ti–Cu 11.4 per nm² at 2.56–3.13 Å, Ti–Te 20.0 per nm² at 2.68–3.32 Å", "structure": {"cell_A": [[4.349, 6.039, 0.0], [-13.048, 6.039, 0.0], [0.0, 0.0, 38.4]], "symbols": "Te Cu Sn Te Cu Te Te Cu Sn Te Cu Te Te Cu Sn Te Cu Te Te Cu Sn Te Cu Te Te Cu Sn Te Cu Te Te Cu Sn Te Cu Te Te Cu Sn Te Cu Te Te Cu Sn Te Cu Te Ti Ti Ge Ti Ge Ti Ti Ti Ti Ti Ti Ge Ti Ge Ti Ti Ti Ti Ge Ti Ge Ti Ti Ti Ti Ti Ti Ge Ti Ge Ti Ti Ti Ti Ge Ti Ge Ti Ti Ti Ti Ti Ti Ge Ti Ge Ti Ti Ti Ti Ge Ti Ge Ti Ti Ti Ti Ti Ti Ge Ti Ge Ti Ti Ti Ti Ge Ti Ge Ti Ti Ti Ti Ti Ti Ge Ti Ge Ti Ti Ti Ti Ge Ti Ge Ti Ti Ti Ti Ti Ti Ge Ti Ge Ti Ti", "substrate_atoms": 48, "positions_from_the_learned_potential_A": [[-6.53, 10.56, 6.52], [-8.71, 5.58, 7.23], [-6.53, 9.24, 8.92], [-4.36, 7.4, 8.97], [-4.35, 6.04, 11.15], [-6.52, 10.74, 11.27], [-4.4, 7.76, 13.09], [-6.64, 9.11, 13.26], [-7.89, 6.49, 15.92], [-5.21, 10.17, 15.88], [-4.27, 8.38, 17.44], [-8.2, 9.56, 17.6], [-6.53, 4.52, 6.52], [-4.36, 5.58, 7.23], [-6.53, 3.2, 8.92], [-0.01, 7.4, 8.97], [0.0, 6.04, 11.15], [-6.52, 4.7, 11.27], [0.0, 7.7, 13.02], [-6.47, 3.01, 13.26], [-5.3, 5.4, 14.44], [-2.08, 8.65, 16.23], [-0.48, 7.26, 17.52], [-5.0, 5.82, 17.63], [2.16, 4.52, 6.52], [-8.71, 11.62, 7.23], [2.17, 3.2, 8.92], [-8.71, 7.4, 8.97], [-8.7, 6.04, 11.15], [2.17, 4.7, 11.27], [-8.7, 7.58, 13.34], [-10.83, 8.98, 13.13], [-8.02, 11.38, 14.43], [2.26, 4.55, 15.12], [1.46, 3.68, 17.33], [-11.62, 7.06, 16.97], [-2.19, 4.52, 6.52], [-0.01, 5.58, 7.23], [-2.18, 3.2, 8.92], [-0.01, 1.37, 8.97], [0.0, 0.0, 11.15], [-2.17, 4.7, 11.27], [0.02, 1.69, 13.06], [-2.17, 2.95, 13.16], [-0.16, 6.06, 15.31], [-2.52, 4.4, 15.22], [-1.04, 4.63, 17.46], [-2.19, 1.66, 17.68], [-2.54, 1.7, 31.88], [-1.12, 4.13, 31.73], [-2.95, 5.84, 31.68], [-0.94, 7.38, 31.24], [0.83, 5.6, 31.01], [-3.76, 3.63, 30.4], [-1.45, 5.46, 29.34], [-1.3, 2.74, 29.29], [0.85, 7.25, 28.9], [-1.69, 8.3, 28.8], [-3.51, 3.83, 27.69], [-2.66, 6.32, 27.22], [-0.86, 4.53, 26.65], [1.38, 5.78, 26.67], [-0.53, 7.52, 26.23], [-2.12, 2.05, 26.11], [-3.95, 3.79, 24.72], [-2.5, 6.17, 24.6], [-1.48, 3.83, 24.15], [0.52, 5.44, 24.19], [-0.66, 7.69, 23.64], [-2.37, 1.65, 23.2], [0.07, 3.45, 21.9], [-2.84, 4.75, 21.96], [-4.96, 3.38, 21.75], [-0.35, 6.15, 21.65], [-2.3, 1.84, 20.53], [-1.34, 4.3, 19.91], [-2.6, 6.45, 19.01], [-0.59, 7.81, 19.84], [0.73, 5.57, 19.07], [-3.64, 3.82, 18.89], [-8.34, 9.75, 31.88], [-11.27, 6.14, 31.73], [-0.05, 1.82, 31.68], [1.96, 3.35, 31.24], [-9.32, 7.62, 31.01], [3.49, 5.65, 30.4], [-11.6, 7.47, 29.34], [-7.1, 10.79, 29.29], [-9.3, 9.26, 28.9], [1.21, 4.27, 28.8], [3.74, 5.85, 27.69], [0.24, 2.29, 27.22], [-11.01, 6.54, 26.65], [-8.77, 7.8, 26.67], [2.37, 3.49, 26.23], [-7.92, 10.11, 26.11], [3.3, 5.8, 24.72], [0.4, 2.14, 24.6], [-11.63, 5.84, 24.15], [-9.63, 7.45, 24.19], [2.26, 3.66, 23.62], [-8.15, 9.69, 23.16], [-10.02, 5.43, 21.9], [0.06, 0.71, 22.02], [2.26, 5.33, 21.68], [-10.51, 8.16, 21.59], [-8.09, 9.82, 20.43], [-11.51, 6.21, 20.06], [0.31, 2.33, 19.19], [2.39, 3.74, 19.67], [-9.56, 7.46, 18.88], [3.71, 5.8, 18.79], [-5.44, 5.73, 31.88], [-4.02, 8.16, 31.73], [-5.85, 9.87, 31.68], [-8.19, 5.37, 31.24], [-6.42, 3.59, 31.01], [-6.66, 7.66, 30.4], [-4.35, 9.49, 29.34], [-4.2, 6.76, 29.29], [-6.4, 5.24, 28.9], [-8.94, 6.28, 28.8], [-6.41, 7.86, 27.69], [-5.56, 10.34, 27.22], [-3.76, 8.56, 26.65], [-5.87, 3.77, 26.67], [-7.78, 5.5, 26.23], [-5.02, 6.08, 26.11], [-6.85, 7.82, 24.72], [-5.4, 10.19, 24.6], [-4.38, 7.86, 24.15], [-6.73, 3.42, 24.19], [-7.9, 5.68, 23.63], [-5.29, 5.71, 23.17], [-2.82, 7.52, 21.82], [-5.71, 8.71, 21.95], [-7.9, 7.31, 21.64], [-7.53, 4.18, 21.6], [-5.21, 5.88, 20.46], [-4.27, 8.43, 19.86], [-5.72, 10.5, 18.63], [-7.96, 5.67, 19.63], [-6.49, 3.54, 18.85], [-6.61, 7.8, 18.9]], "relaxed_positions_A": [[-6.53, 10.56, 6.52], [-8.71, 5.58, 7.23], [-6.53, 9.24, 8.92], [-4.36, 7.4, 8.97], [-4.35, 6.04, 11.15], [-6.52, 10.74, 11.27], [-4.36, 7.74, 13.11], [-6.63, 8.94, 13.05], [-7.83, 6.41, 15.74], [-5.24, 10.14, 15.91], [-4.26, 8.41, 17.52], [-8.2, 9.51, 17.66], [-6.53, 4.52, 6.52], [-4.36, 5.58, 7.23], [-6.53, 3.2, 8.92], [-0.01, 7.4, 8.97], [0.0, 6.04, 11.15], [-6.52, 4.7, 11.27], [0.02, 7.69, 13.04], [-6.44, 3.0, 13.21], [-5.2, 5.34, 14.39], [-2.08, 8.67, 16.29], [-0.47, 7.27, 17.54], [-4.98, 5.83, 17.7], [2.16, 4.52, 6.52], [-8.71, 11.62, 7.23], [2.17, 3.2, 8.92], [-8.71, 7.4, 8.97], [-8.7, 6.04, 11.15], [2.17, 4.7, 11.27], [-8.75, 7.57, 13.26], [-10.88, 8.99, 13.12], [-8.07, 11.34, 14.44], [2.21, 4.52, 15.13], [1.48, 3.65, 17.38], [-11.59, 6.99, 17.06], [-2.19, 4.52, 6.52], [-0.01, 5.58, 7.23], [-2.18, 3.2, 8.92], [-0.01, 1.37, 8.97], [0.0, 0.0, 11.15], [-2.17, 4.7, 11.27], [0.01, 1.66, 13.09], [-2.16, 2.94, 13.15], [-0.13, 6.09, 15.35], [-2.41, 4.4, 15.23], [-1.01, 4.56, 17.52], [-2.17, 1.67, 17.74], [-2.54, 1.72, 31.94], [-1.12, 4.15, 31.79], [-2.95, 5.86, 31.74], [-0.93, 7.4, 31.3], [0.83, 5.62, 31.08], [-3.76, 3.65, 30.46], [-1.45, 5.48, 29.4], [-1.3, 2.75, 29.35], [0.85, 7.27, 28.96], [-1.69, 8.31, 28.86], [-3.51, 3.85, 27.75], [-2.66, 6.34, 27.28], [-0.86, 4.55, 26.71], [1.38, 5.8, 26.73], [-0.53, 7.53, 26.29], [-2.12, 2.07, 26.17], [-3.95, 3.81, 24.78], [-2.5, 6.19, 24.66], [-1.48, 3.85, 24.21], [0.52, 5.45, 24.25], [-0.67, 7.7, 23.7], [-2.38, 1.66, 23.24], [0.08, 3.46, 21.95], [-2.82, 4.77, 22.0], [-4.96, 3.39, 21.79], [-0.33, 6.16, 21.69], [-2.29, 1.86, 20.59], [-1.33, 4.32, 19.96], [-2.58, 6.45, 19.04], [-0.57, 7.81, 19.87], [0.75, 5.58, 19.1], [-3.6, 3.83, 18.94], [-8.34, 9.77, 31.94], [-11.27, 6.16, 31.79], [-0.05, 1.84, 31.74], [1.97, 3.37, 31.3], [-9.32, 7.63, 31.08], [3.49, 5.66, 30.46], [-11.6, 7.49, 29.4], [-7.1, 10.8, 29.35], [-9.3, 9.28, 28.96], [1.21, 4.29, 28.86], [3.74, 5.86, 27.75], [0.24, 2.31, 27.28], [-11.01, 6.56, 26.71], [-8.77, 7.81, 26.73], [2.37, 3.51, 26.29], [-7.92, 10.12, 26.17], [3.3, 5.82, 24.78], [0.4, 2.16, 24.66], [-11.62, 5.86, 24.21], [-9.63, 7.47, 24.25], [2.25, 3.68, 23.68], [-8.16, 9.71, 23.19], [-10.0, 5.45, 21.97], [0.06, 0.75, 22.1], [2.26, 5.35, 21.73], [-10.48, 8.18, 21.64], [-8.04, 9.8, 20.49], [-11.52, 6.21, 20.14], [0.34, 2.35, 19.27], [2.43, 3.76, 19.7], [-9.55, 7.44, 18.99], [3.72, 5.81, 18.83], [-5.44, 5.74, 31.94], [-4.02, 8.17, 31.79], [-5.85, 9.89, 31.74], [-8.18, 5.38, 31.3], [-6.42, 3.61, 31.08], [-6.66, 7.68, 30.46], [-4.35, 9.5, 29.4], [-4.2, 6.78, 29.35], [-6.4, 5.25, 28.96], [-8.93, 6.3, 28.86], [-6.41, 7.88, 27.75], [-5.56, 10.36, 27.28], [-3.76, 8.57, 26.71], [-5.87, 3.79, 26.73], [-7.78, 5.52, 26.29], [-5.02, 6.1, 26.17], [-6.85, 7.83, 24.78], [-5.4, 10.21, 24.66], [-4.38, 7.87, 24.21], [-6.73, 3.44, 24.25], [-7.9, 5.69, 23.69], [-5.28, 5.72, 23.21], [-2.81, 7.52, 21.89], [-5.69, 8.73, 22.01], [-7.89, 7.32, 21.67], [-7.5, 4.22, 21.63], [-5.18, 5.91, 20.54], [-4.24, 8.45, 19.93], [-5.74, 10.52, 18.64], [-7.91, 5.66, 19.61], [-6.47, 3.52, 18.9], [-6.59, 7.83, 19.0]], "largest_force_eV_per_A": 0.046}, "notes_on_the_results": {"warnings": ["Cu₂SnTe₃ has few states at its Fermi level, which its faces, strain or doping can therefore move, and it's calculated without spin–orbit coupling.", "The joined cell has rearranged, moving an atom of Cu in Cu₂SnTe₃ by 2.5 Å, and another search could end elsewhere.", "The crystals have begun to react or mix, and the values include that. These atoms have lost at least half of their shortest bonds to their own crystal, and are bonded to the other: 1 Te of Cu₂SnTe₃ (from Sn to Ti) and 2 Te of Cu₂SnTe₃ (from Cu to Ti).", "In the joined cell, through much of the slab of Cu₂SnTe₃, some distances between neighbours have changed by about 0.8 Å beyond any strain, so it may no longer have the structure that is named."]}, "run_times": ["structure search with the learned potential PET-MAD and D3 (144 atoms): 449 s on 16 vCPUs (AMD EPYC).", "r²SCAN+rVV10 relaxation of a slab in our DFT code, 3 runs (48 to 144 atoms): 64 to 827 s each on 16 vCPUs (Intel Xeon).", "r²SCAN+rVV10 single point of a slab in our DFT code, 2 runs (96 to 144 atoms): 211 to 555 s each on 60 vCPUs (Intel Xeon).", "r²SCAN+rVV10 single point of a slab in our DFT code (48 atoms): 443 s on 16 vCPUs (Intel Xeon)."]}